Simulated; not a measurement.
{"formula": "Y2NiCu3Ge4", "space_group": "P-4m2", "property": "plasma frequency and Fermi velocity", "method": {"name": "r²SCAN", "program": "The DFT code and BoltzTraP2 26.3.1", "known_error": "In our tests on 28 metals, its plasma frequencies missed the measured ones by 13% in the median and were mostly too high, most of all in the magnets Fe and FeSn, at 1.7 and 2.6 times the measured."}, "notes": ["BoltzTraP2 interpolated the bands from 5610 irreducible k-points. The sums over the Fermi surface are at 300 K, without spin–orbit coupling. The plasma frequency is Drude's, unscreened. All electrons are taken to have one mean free path λ, which isn't calculated. Correlations that make electrons heavier are left out."], "structure": {"cell": {"a": 4.085, "c": 9.916}, "sites": [["Y", "2g", 0, 0.5, 0.2423], ["Ni", "1a", 0, 0, 0], ["Cu", "1b", 0.5, 0.5, 0], ["Cu", "2g", 0, 0.5, 0.6356], ["Ge", "1c", 0.5, 0.5, 0.5], ["Ge", "1d", 0, 0, 0.5], ["Ge", "2g", 0, 0.5, 0.8736]], "relaxed_in": "r²SCAN", "starting_structure": "a calculated one from the Alexandria database"}, "values": {"plasma_frequency_eV": 4.94, "rms_fermi_velocity_1e5_m_per_s": 6.42, "resistivity_times_mean_free_path_1e-16_ohm_m2": 13.6, "lowest_plasma_frequency_eV": 4.27, "highest_plasma_frequency_eV": 5.25, "resistivity_times_mean_free_path_along_best_axis_1e-16_ohm_m2": 12.0, "resistivity_times_mean_free_path_along_worst_axis_1e-16_ohm_m2": 18.7}, "ground_state": {"method": "r²SCAN", "program": "dft", "energy_above_hull_meV_per_atom": 56, "magnetic_order": "none"}, "notes_on_the_results": {"notes": ["The plasma frequency is 5.25 eV in the ab plane and 4.27 along c, with a root mean square of 4.94. On their own k-mesh, these sums have 0.38 states per eV and atom at the Fermi level.", "The resistivity times λ is 12.0 × 10⁻¹⁶ Ω m² in the ab plane and 18.7 along c, with a harmonic mean of 13.6."]}, "run_times": {"this_property": ["r²SCAN single point with band energies (10 atoms, 256 k-points, bands at 56 k-points): 48 s on 4 vCPUs (Intel Xeon).", "r²SCAN single point with band energies, 15 runs (10 atoms, 256 k-points): from 14 s (bands at 135 k-points) to 46 s (bands at 1,122 k-points) on 16 vCPUs (AMD EPYC), summing to 8.0 min.", "BoltzTraP2, band interpolation and Boltzmann transport, 5 runs (10 atoms, 5 bands): from 4 s (56 irreducible k-points) to 29 s (2,023 irreducible k-points) on 4 vCPUs (AMD EPYC), summing to 53 s.", "BoltzTraP2, band interpolation and Boltzmann transport (10 atoms, 5 bands, 5,610 irreducible k-points): 2.5 min on 32 vCPUs (AMD EPYC).", "Together these used 3.6 vCPU-hours."]}}